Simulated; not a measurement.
{"formula": "KTbMgBr6", "space_group": "P-31c", "property": "effective masses", "method": {"name": "r²SCAN+rVV10 without spin–orbit coupling or phonons, as the bare bands' conductivity masses, averaged over each edge's carriers at 300 K", "program": "Our DFT code and BoltzTraP2 26.3.1"}, "notes": ["A carrier's mass is the harmonic mean over directions.", "The distance to the next band is the least at one k-point, among the states within 0.1 eV of the edge.", "Real 4f levels, which are left out, can lie within the gap, and then take the place of a band edge.", "The remaining notes are on the crystal's structure and ground state.", "Tb is calculated as trivalent, with its 4f electrons held in the core, so their moment and levels are left out. Its PAW file is pslibrary's, regenerated with an added f projector that was set by agreement with VASP.", "The gap in r²SCAN+rVV10 is usually too narrow, but the 4f levels that are left out, above all Pr's and Tb's, can really lie inside a wide gap, and make the real one narrower still."], "caution": "Some of these results are doubtful; see the notes after them.", "values": {"electron_mass_mₑ": 2.3, "electron_masses_by_direction_mₑ": {"in the ab plane": 1.8, "along c": 6.3}, "electron_density_of_states_mass_mₑ": 2.3, "effective_density_of_conduction_states_at_300_K_per_cm3": 8.9e+19, "conduction_bottom_at": "Γ", "distance_to_the_next_conduction_band_eV": 0.0, "hole_mass_mₑ": 4.4, "hole_masses_by_direction_mₑ": {"in the ab plane": 8.8, "along c": 2.2}, "hole_density_of_states_mass_mₑ": 10, "effective_density_of_valence_states_at_300_K_per_cm3": 7.9e+20, "valence_top_at": "M", "distance_to_the_next_valence_band_eV": 0.0}, "structure": {"cell": {"a": 7.079, "c": 13.817}, "sites": [["K", "2b", 0, 0, 0], ["Tb", "2c", "1/3", "2/3", 0.25], ["Mg", "2d", "2/3", "1/3", 0.25], ["Br", "12i", 0.0133, 0.3763, 0.6359]], "relaxed_in": "r²SCAN+rVV10", "starting_structure": "a calculated one from the Alexandria database"}, "ground_state": {"method": "r²SCAN+rVV10", "program": "our DFT code", "energy_above_hull_meV_per_atom": 28, "magnetic_order_without_4f_moments": "none"}, "notes_on_the_results": {"on_the_method": {"known_error": "We have no test on bands as narrow as its holes', whose masses depend strongly on the functional, and whose real carriers often hop as small polarons."}}, "run_times": {"this_property": ["Our DFT code, r²SCAN+rVV10 single point with band energies, 5 runs (18 atoms, 32 k-points): from 11 s (bands at 17 k-points) to 52 s (bands at 320 k-points) on 16 vCPUs (Intel Xeon), summing to 2.7 min.", "Our DFT code, r²SCAN+rVV10 single point with band energies (18 atoms, 32 k-points, bands at 1 k-point): 19 s on 4 vCPUs (Intel Xeon).", "BoltzTraP2, band interpolation and Boltzmann transport (18 atoms, 17 bands, 335 irreducible k-points): 4 s on 4 vCPUs (Intel Xeon).", "Together these used 44 vCPU-minutes."]}}